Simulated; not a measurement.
{"formula": "RbLaTiO4", "space_group": "P4/nmm", "property": "orbital make-up of the electronic states", "method": {"name": "r²SCAN, with Löwdin's projections of the states", "program": "our DFT code", "known_error": "In our tests on 61 crystals, our DFT code and VASP agreed within 0.05 eV on a centre and 1 point on a share nine times in ten, but another choice of orbitals often changes a share by 10 to 60% of itself, and typically moves a centre by 0.1 eV, or by 0.3 for an early metal's d and 0.7 for a metal's p."}, "notes": ["Our DFT code projects the states on free atoms' orbitals, made orthogonal by Löwdin's method, and our own script averages over energy, so counts and shares are approximate.", "A shell's centre is the mean energy of the middle 80% of its filled states, over all its element's atoms, and its marks are the means around their 10% and 90% points. Its count includes its share of the bonds, so a formally empty shell has one too.", "What a shell has below the lowest energy that is counted, as in the 2s bands of N, O and F, is left out, so its count can be short.", "Energies are from the valence-band top, and states are counted down to −12 eV, or −17 for Rb 4p. A shell may have gaps between its marks, so its centre is a mean and needn't be a level. Weight in a distant band can pull a mark far out, and the centre too.", "The shares of the highest filled and the lowest empty state are means over any states that are degenerate with them. Those within 0.3 eV can differ, since a flatter band nearby can outweigh that state.", "The rest of the states lies in shells that aren't named, such as most elements' outer s, or in no orbital, as between the atoms. Most metals' empty p shells aren't projected on, so their neighbours' counts and shares take in part of that weight.", "The d shell of La is wide enough to take in part of the neighbours' states, so its weight in the filled states can be too high.", "The f shell of La is empty in the free atom, so its count is mixed in from other states, and its weight in the filled states depends much on the projection.", "These states are calculated without spin–orbit coupling, which would split Rb 4p.", "The remaining notes are on the crystal's structure and ground state.", "The gap in r²SCAN is typically 20 to 30% too narrow, by our tests."], "structure": {"origin_choice": 2, "cell": {"a": 3.877, "c": 13.817}, "sites": [["Rb", "2c", 0.25, 0.25, 0.0942], ["La", "2c", 0.25, 0.25, 0.3978], ["Ti", "2c", 0.25, 0.25, 0.748], ["O", "2c", 0.25, 0.25, 0.5673], ["O", "2c", 0.25, 0.25, 0.8739], ["O", "4f", 0.75, 0.25, 0.2801]], "relaxed_in": "r²SCAN", "starting_structure": "a calculated one, made by putting other elements into a structure from the Materials Project or the Crystallography Open Database and relaxing it with the learned potential PET-OMat"}, "values": {"filled_shells": {"Rb 4p": {"electrons_per_atom": 6.0, "centre_eV": -9.33, "lower_mark_eV": -9.7, "upper_mark_eV": -9.0}, "La 5d": {"electrons_per_atom": 1.2, "centre_eV": -1.97, "lower_mark_eV": -3.4, "upper_mark_eV": -0.7}, "La 4f": {"electrons_per_atom": 0.2, "centre_eV": -1.13, "lower_mark_eV": -3.0, "upper_mark_eV": -0.3}, "Ti 3d": {"electrons_per_atom": 2.0, "centre_eV": -2.74, "lower_mark_eV": -3.8, "upper_mark_eV": -1.4}, "O 2p": {"electrons_per_atom": 4.9, "centre_eV": -1.73, "lower_mark_eV": -3.4, "upper_mark_eV": -0.4}}, "shares_within_0.3_eV_of_the_valence_band_top_percent": {"O 2p": 91, "La 5d": 2, "La 4f": 2, "Ti 3d": 1, "the rest": 5}, "shares_within_0.3_eV_of_the_conduction_band_bottom_percent": {"Ti 3d": 93, "O 2p": 3, "La 5d": 2, "La 4f": 2}, "shares_of_the_highest_filled_state_percent": {"O 2p": 89, "La 5d": 4, "Ti 3d": 1, "La 4f": 1, "the rest": 5}, "shares_of_the_lowest_empty_state_percent": {"Ti 3d": 96, "La 5d": 2, "La 4f": 2}}, "ground_state": {"method": "r²SCAN", "program": "our DFT code", "energy_above_hull_meV_per_atom": 0, "magnetic_order": "none"}, "notes_on_the_results": {"notes": ["The highest energy at which Rb 4p holds most of the states is −9.00 eV, and the next band begins 4.60 eV above that."]}, "run_times": {"this_property": ["Our DFT code, r²SCAN single point with density of states (14 atoms, 147 k-points, 784-point k-mesh for the density of states): 8 s on 16 vCPUs (AMD EPYC)."]}}